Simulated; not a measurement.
{"step": "Ru(acac)2(CO)2* → Ru(acac)(CO)2* + acac*", "covered_by": "H*, 18 in the cell, or 11.2 a nm²", "abbreviations": {"acac": "acetylacetonate, C5H7O2"}, "face": "RuAl(100)", "about": "Part of a network of reactions for the thermal atomic layer deposition of RuAl on itself. The slab was cut from the crystal at rev-vdW-DF2's lattice (a = 2.993 Å), and is 8.8 Å thick, with its lowest 57% of atoms held and Al outermost. In rev-vdW-DF2 it had the lowest surface energy of 8 endings of 5 low-index faces that aren't polar, each in its smallest cell, at chemical potentials midway between those of the film's equilibria with its two neighbouring solids. In rev-vdW-DF2's tests of this slab with Cl, CO and an adatom, a finer k-mesh than the energies' moved an energy of adsorption by up to 0.02 eV (0.9%), a wider cell (where the site was the same) by 0.02 eV (0.9%), and more held layers by 0.02 eV (1.2%), where the percentages are of those energies' mean size.", "method": "Plane-wave PAW DFT in our DFT code. rev-vdW-DF2 made the structures and vibrations, from starts that learned potentials proposed, and r²SCAN+rVV10, optB88-vdW and RPBE are single points on those structures. optB88-vdW is close kin to rev-vdW-DF2, so their agreement shows little. RPBE has no dispersion, so it binds large fragments too weakly, to the slab and to each other. A star marks what is adsorbed. Energies are electronic, with no zero-point energy unless they say so. PET-MAD ran with D3 dispersion. The slab is Al72Ru54, with its lowest 72 atoms held, in a cell of 1.61 nm² by 30 Å, with a dipole correction. Its k-mesh is 2×2 shifted for structures and 3×3 for energies, which are extrapolated from a Gaussian smearing of 0.2 eV. Each energy had a search for lower electronic states. rev-vdW-DF2's also tested for a magnet, and the other methods have spin only where it found one. In a bond or a structure the slab's atoms are marked (s) and the layer's (l), and z is from the slab's highest atom under the layer alone. Atoms count as bonded within 1.22 times the sum of their covalent radii plus 0.1 Å, and hollows of different stacking aren't told apart. Wavenumbers are with the slab held still, so by the reduced mass the stretch of a bond to one of its atoms is too low, by up to about half where that atom is much the lighter. The layer is held still too, so the stretch of a heavy atom's bond to one of its light atoms can be several times too low. The layer's copies are spectators, and whatever the equation names is added to them. Every structure has that same count, which stay whole on the slab but are arranged anew, and its energy is taken against the layer alone, as its own search arranged it, which needn't be the lowest way. What is added can squeeze the spectators into the rest of a small cell, which can cost more than on a wide face at this coverage. Only a metal atom that is added, bare or in a complex, may bond to spectators, and not if one of its ligands is their like. Any other bond to one counts as another species, and so as another step. Whether such a layer would form, or last at a process's temperature, isn't tested here. Each reactant and product is at its lowest found, in a cell of its own with the whole layer. But Ru(acac)2(CO)2* was sought by landing the free molecule, so a lower form may lie behind a barrier. A path may pass through such a form, and the values still count from the given one.", "the_layer_alone_in_rev-vdW-DF2": {"copies_by_their_bonds": {"H to 1 Ru": 10, "H to 1 Al": 8}}, "search": "The learned potential PET-MAD began 32 scans, tried tops in 144 further arrangements of the spectators, and refined the lowest. A further search put DFT's top on the clean face among the spectators. Another search began from a low pose of Ru(acac)2(CO)2* that DFT had relaxed. DFT tried only the lowest few paths, and a lower one may exist. Moves between sites, of the spectators too, are taken to be faster than the step.", "known_errors": ["Against 15 barriers of small molecules on Ru, Rh, Ir and NiAl, derived from measurements (three are those of functionals that match molecular beams, one of them RPBE), the mean absolute error was 0.41 eV (46% of the mean size) in rev-vdW-DF2, 0.50 (55%) in r²SCAN+rVV10, 0.35 (39%) in optB88-vdW and 0.16 (18%) in RPBE. On average rev-vdW-DF2 put the 7 from the gas 0.56 eV (77%) too low, the 5 splittings on the surface 0.29 eV (31%) too low and the 3 recombinations 0.28 eV (22%) too high. In rev-vdW-DF2, 29 differences between them of over 0.2 eV (0.87 on average) were 58% off, and 86% had the right sign. So rev-vdW-DF2 missed our pass mark (0.2 eV and 25%, with differences under 50% off and 85% right in sign). RPBE met it. Trends between faces are barely tested. No measured case had a halogen, a precursor or a large ligand, or was on Mo or a silicide.", "In all 26 whole reactions that were checked against tabulated enthalpies (of metal halides, carbonyls and RuO₄), all four methods put the way from the gaseous precursor to the film too far uphill, by a mean 1.6 to 1.9 eV a molecule (47% to 57% of the mean size). Their spread doesn't show this error, and how it's shared among the steps is unknown.", "That check is of clean faces. Among spectators only two values were checked, water's binding among O on Ru and CO's barrier to burning among O on Rh (with 0.44 of a layer, against the measured 0.5), and the mean absolute error was 0.18 eV (20% of the mean size) in rev-vdW-DF2, 0.33 (37%) in r²SCAN+rVV10, 0.18 (21%) in optB88-vdW and 0.27 (30%) in RPBE. These are too few for a pass.", "A lower arrangement may exist. A fragment that is no step's reactant has seldom had such a start.", "Of 161 random states and tops on covered faces, a search twice as long from another seed found one lower by over 0.1 eV for 29 (18%), by 1.12 eV at most, and only a higher one for 25. It found one for 1 of the 2 that had none.", "In 14 random cases with no spin in the narrower cells, VASP's r²SCAN+rVV10 gave the saddles' heights over their two ends within 0.008 eV of this program's on average (1.0% of their mean size), and 0.04 eV at worst."], "outcome": "The top is a saddle that was converged on DFT's forces, with a negative curvature along its mode. DFT relaxations from its two sides gave the structures before and after it. Those could stop at 0.05 eV/Å, so either may be a shelf and no true minimum. The saddle's mode hardly changes the reacting Ru–C distance, so it's mainly another motion, such as a turn, a slide or an approach to the slab.", "top_above_the_reactants_eV": {"covered": {"rev-vdW-DF2": 0.62, "r²SCAN+rVV10": 0.71, "optB88-vdW": 0.57, "RPBE": 0.47, "range": "0.24 eV, 41% of their mean size (0.14 eV without RPBE)"}, "clean": {"rev-vdW-DF2": 0.81, "r²SCAN+rVV10": 0.92, "optB88-vdW": 0.78, "RPBE": 0.81}}, "top_above_the_free_molecule_eV": {"covered": {"rev-vdW-DF2": -4.57, "r²SCAN+rVV10": -4.78, "optB88-vdW": -4.88, "RPBE": -1.77, "range": "3.11 eV, 78% of their mean size (0.31 eV without RPBE)", "signs": "agree"}, "clean": {"rev-vdW-DF2": -3.7, "r²SCAN+rVV10": -3.53, "optB88-vdW": -4.08, "RPBE": -1.38}}, "rise_of_the_top_from_the_clean_face_eV": {"rev-vdW-DF2": -0.87, "r²SCAN+rVV10": -1.24, "optB88-vdW": -0.8, "RPBE": -0.39, "range": "0.85 eV, 103% of their mean size (0.44 eV without RPBE)", "signs": "agree"}, "rates": {"about": "By transition-state theory, at kT/h over the highest in free energy of the top and the two sides, with no tunnelling, diffusion or count of equivalent paths. Where two fragments meet, a constant is per site, and is to be multiplied by both coverages. The adsorbate's atoms vibrate harmonically on a rigid slab, with imaginary modes and those under 50 cm⁻¹ raised to that, which understates the entropy of what is loosely bound. They leave out the layer's own vibrations and the entropy of its arrangements. The products apart have no energy here, so no rise to them is counted.", "°C": [200, 300, 400], "forward": {"rev-vdW-DF2_zero_point_change_to_the_top_eV": -0.01, "rev-vdW-DF2_prefactor_over_the_top_at_300_°C_per_s": "1.1e+13", "log10_rate_constant_per_s": {"rev-vdW-DF2": [6.5, 7.7, 8.5], "r²SCAN+rVV10": [5.6, 6.9, 7.8], "optB88-vdW": [7.0, 8.1, 8.8], "RPBE": [8.2, 9.0, 9.7], "range": [2.6, 2.1, 1.9], "range_without_RPBE": [1.4, 1.2, 1.0]}}, "from_the_gas": {"about": "Of an ideal gas that is trapped at every collision, and then either leaves or takes this step, on 15 sites a nm². It assumes a free way to where the path begins, which may be a ready hole in the layer, so the real chance may be orders of magnitude lower.", "collisions_per_site_and_s_at_10_Pa": [4300.0, 3900.0, 3600.0], "log10_chance_per_collision_if_the_way_in_is_free": {"rev-vdW-DF2": [0.0, 0.0, 0.0], "r²SCAN+rVV10": [0.0, 0.0, 0.0], "optB88-vdW": [0.0, 0.0, 0.0], "RPBE": [0.0, 0.0, 0.0], "range": [0.0, 0.0, 0.0], "range_without_RPBE": [0.0, 0.0, 0.0]}}}, "in_rev-vdW-DF2": {"apart": {"Ru(acac)2(CO)2*": "O to 1 Al (×5); C to 1 Al"}, "along_the_path": {"before": {"eV_against_the_top_on_the_structures_mesh": -0.66, "parting_Ru1–C8_Å": 2.32, "bonded": "O to 1 Al (×5); C to 1 Al"}, "top": {"eV_against_the_top_on_the_structures_mesh": 0.0, "parting_Ru1–C8_Å": 3.67, "bonded": "Ru to 1 Al; O to 1 Al (×5); C to 1 Al (×2)"}, "after": {"eV_against_the_top_on_the_structures_mesh": -0.27, "parting_Ru1–C8_Å": 4.17, "bonded": "Ru to 2 Al; O to 1 Al (×5); C to 1 Al"}}, "at_the_top": {"bonds_to_the_slab_Å": {"Ru1–Al(s)": [3.1], "O7–Al(s)": [1.92], "O15–Al(s)": [1.78], "O21–Al(s)": [1.81], "C22–Al(s)": [2.51], "C24–Al(s)": [2.07], "O29–Al(s)": [1.85], "O31–Al(s)": [2.01]}, "own_bonds_Å": {"C2–C6": 1.5, "C6–O7": 1.3, "C6–C8": 1.4, "C8–C10": 1.41, "C10–C11": 1.5, "C10–O15": 1.28, "C16–C20": 1.5, "C20–O21": 1.33, "C20–C22": 1.39, "C22–C24": 1.5, "C24–C25": 1.52, "Ru1–O29": 2.05, "C24–O29": 1.49, "Ru1–C30": 1.73, "C30–O31": 1.21, "Ru1–C32": 1.86, "C32–O33": 1.16}, "bader_charge_e": -3.47, "bader_charges_e": {"Ru1": 0.59, "C2": 0.01, "C6": 0.7, "O7": -1.38, "C8": -0.04, "C10": 0.77, "C11": 0.0, "O15": -1.36, "C16": 0.01, "C20": 0.57, "O21": -1.34, "C22": -0.26, "C24": -0.12, "C25": 0.02, "O29": -1.25, "C30": 0.76, "O31": -1.29, "C32": 0.86, "O33": -1.13}, "work_function_eV": {"the_layer_alone": 5.0, "with_it": 4.26}, "wavenumbers_cm-1": "31i 40 54 59 71 74 85 92 103 118 129 134 137 149 160 160 164 172 184 185 189 196 240 245 260 277 289 352 360 374 403 418 427 428 465 493 499 507 516 530 561 579 600 610 632 688 701 757 790 852 878 912 936 947 980 994 1001 1010 1013 1015 1031 1059 1127 1181 1190 1254 1334 1340 1343 1346 1350 1360 1401 1408 1414 1416 1420 1422 1428 1429 1494 1517 1526 1712 1959 2877 2908 2921 2936 2944 2967 2976 2987 2994 3026 3036 3051 3057 3103", "to_the_nearest_spectators_Å": ["H17–H(l) 2.15", "O15–H(l) 2.47", "H26–H(l) 2.53"], "structure_Å": "Ru1 0.00 0.00 2.86; C2 -3.67 3.20 3.38; H3 -4.57 3.65 2.93; H4 -3.86 3.09 4.46; H5 -2.83 3.89 3.22; C6 -3.40 1.89 2.72; O7 -3.03 1.99 1.47; C8 -3.56 0.68 3.41; H9 -3.64 0.77 4.49; C10 -3.85 -0.59 2.88; C11 -4.01 -1.78 3.77; H12 -5.04 -2.16 3.66; H13 -3.80 -1.55 4.82; H14 -3.35 -2.58 3.40; O15 -4.07 -0.80 1.63; C16 -1.45 -5.36 2.89; H17 -2.28 -5.82 2.33; H18 -1.89 -5.00 3.83; H19 -0.67 -6.09 3.12; C20 -0.90 -4.17 2.14; O21 -1.82 -3.32 1.67; C22 0.47 -3.99 2.04; H23 1.07 -4.79 2.50; C24 1.25 -2.76 1.73; C25 2.28 -2.48 2.82; H26 2.95 -3.35 2.93; H27 1.80 -2.27 3.79; H28 2.90 -1.61 2.56; O29 0.32 -1.60 1.62; C30 1.39 0.91 2.38; O31 2.34 1.39 1.80; C32 -0.51 1.40 3.97; O33 -0.78 2.30 4.66; Al(s) 0.12 -0.92 -0.09; Al(s) -2.13 1.34 -0.09; Al(s) -4.18 -0.79 -0.15; Al(s) -2.00 -3.04 -0.11; Al(s) 0.03 -5.04 -0.20; Al(s) 2.06 -2.92 -0.17; Al(s) 2.16 1.23 -0.19; H(l) -4.17 -5.16 1.55; H(l) -1.99 -0.90 0.30; H(l) 4.23 -5.06 1.57"}}, "notes": ["On the clean face, the saddle's mode hardly changes the reacting Ru–C distance, so it's mainly another motion, such as a turn, a slide or an approach to the slab."], "doubts": ["The barrier to getting through the layer from the gas has no estimate here, and may be what limits this step."], "run_times": ["a search for a fragment's layers with the learned potential PET-MAD (164 atoms): 2,407 s on 16 vCPUs (Intel Xeon).", "anneals by molecular dynamics, and relaxations with a learned potential, and not DFT (144 atoms): 67 s on one shared H100.", "relaxations with a learned potential, and not DFT (144 atoms): 1 s on one shared H100.", "rev-vdW-DF2 relaxation of a slab in our DFT code, 4 runs (144 atoms): 61 to 116 s each on 16 vCPUs (AMD EPYC, Intel Xeon).", "rev-vdW-DF2 single point on a slab in our DFT code, with a search for lower electronic states, 4 runs (144 to 177 atoms): 57 to 1,025 s each on 16 vCPUs (AMD EPYC, Intel Xeon).", "a search for a fragment's poses with the learned potential PET-MAD (159 atoms): 1,944 s on 16 vCPUs (AMD EPYC).", "a search for a step's saddles with the learned potential PET-MAD, 4 runs (159 to 177 atoms): 2,184 to 7,611 s each on 16 vCPUs (AMD EPYC, Intel Xeon).", "a search for a fragment's poses among spectators with the learned potential PET-MAD (177 atoms): 1,093 s on 16 vCPUs (AMD EPYC).", "rev-vdW-DF2 search for a saddle and its ends in our DFT code, with the learned potential PET-MAD choosing the steps, 4 runs (177 atoms): 1,295 to 3,328 s each on 16 vCPUs (AMD EPYC, Intel Xeon).", "r²SCAN+rVV10 single point on a slab in our DFT code, with a search for lower electronic states, 2 runs (144 to 177 atoms): 398 to 620 s each on 16 vCPUs (Intel Xeon).", "optB88-vdW single point on a slab in our DFT code, with a search for lower electronic states, 2 runs (144 to 177 atoms): 157 to 244 s each on 16 vCPUs (Intel Xeon).", "RPBE single point on a slab in our DFT code, with a search for lower electronic states, 2 runs (144 to 177 atoms): 79 to 229 s each on 16 vCPUs (AMD EPYC, Intel Xeon).", "rev-vdW-DF2 force constants of an adsorbate by finite differences in our DFT code, 6 runs (177 atoms): 1,517 to 2,032 s each on 16 vCPUs (Intel Xeon)."]}